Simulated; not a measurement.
{"formula": "Ni6Cu2Ga", "space_group": "P4_2/mnm", "property": "relaxed structure and formation energy", "method": {"name": "r²SCAN", "program": "dft", "known_error": "On magnetic metals in our tests, it missed measured formation enthalpies by 0.08 eV per atom and volumes by 2% on average. Its competing phases and elements may have used any of our builds. Put on one zero, their energies agreed within 0.13 meV per atom in nine of ten, but about one magnetic run in fifty ended in another state."}, "notes": ["A learned potential took the relaxation's first steps, and DFT finished it. No distortion of lower symmetry was looked for, except any that an order of spins or orbitals brings, so the crystal may be unstable against one.", "The hull is built from a list of measured and predicted phases of these elements, in the same method. Most of those were relaxed by a learned potential and then loosely by DFT, which in a few left the potential's cell as it was.", "In our tests the cohesive energies of 22 transition metals missed by 0.4 eV per atom on average, and a compound carries its elements' errors in proportion.", "The states at the Fermi level are averaged over about 0.1 eV.", "A label such as Ni1 counts that element's sites, in the structure's order.", "The formation energy is relative to ferromagnetic fcc Ni, fcc Cu and α-Ga.", "Our list of phases has no other structure of this formula, so none was compared."], "caution": "Some of these results are doubtful; see the notes after them.", "values": {"formation_energy_eV_per_atom": -0.065, "energy_above_hull_meV_per_atom": 58, "cohesive_energy_eV_per_atom": 4.35, "band_gap_eV": 0.0, "states_at_fermi_level_per_eV_per_atom": 0.86, "unenhanced_sommerfeld_coefficient_mJ_per_K2_per_mol_of_atoms": 2.04, "density_g_per_cm3": 9.26, "volume_Å3_per_atom": 10.94, "magnetic_order": "ferromagnetic", "kind_of_order_is_decided_in_this_method": false, "net_moment_μB_per_formula_unit": 2.17, "dimensions_of_bonding": 3, "is_polar": false, "nearest_neighbours_Å": {"Ni–Ni": 2.42, "Ni–Cu": 2.46, "Ni–Ga": 2.48}, "neighbours": {"Ni1": "4 Cu (2 at 2.47 and 2 at 2.51 Å), 6 Ni (2 at 2.47 and 4 at 2.52 Å) and 2 Ga at 2.48 Å [cuboctahedron]", "Ni2": "8 Ni (1 at 2.42, 5 at 2.47 and 2 at 2.52 Å), 3 Cu (1 at 2.46 and 2 at 2.50 Å) and 1 Ga at 2.51 Å [cuboctahedron]", "Cu": "10 Ni at 2.46 to 2.51 Å and 2 Ga at 2.54 Å [cuboctahedron]", "Ga": "8 Ni (4 at 2.48 and 4 at 2.51 Å) and 4 Cu at 2.54 Å [cuboctahedron]"}, "shortest_distances_of_other_pairs_Å": {"Cu–Cu": 3.56, "Ga–Ga": 3.56}, "lowest_mixture_of_other_formulas": [{"formula": "Ni3Ga", "space_group": "Pm-3m", "share_of_atoms": 0.444, "formation_energy_eV_per_atom": -0.278, "structure_is_from": "the Materials Project"}, {"formula": "Ni", "share_of_atoms": 0.333}, {"formula": "Cu", "share_of_atoms": 0.222}], "energy_above_that_mixture_meV_per_atom": 58}, "structure": {"cell": {"a": 7.438, "c": 3.558}, "sites": [["Ni", "4f", 0.3358, 0.3358, 0], ["Ni", "8i", 0.0033, 0.3372, 0], ["Cu", "4g", 0.3275, 0.6725, 0], ["Ga", "2a", 0, 0, 0]], "relaxed_in": "r²SCAN", "before_relaxation": {"source": "a calculated one from the Alexandria database", "space_group": "P4_2/mnm", "cell": {"a": 7.497, "c": 3.628}, "sites": [["Ni", "4f", 0.3362, 0.3362, 0], ["Ni", "8i", 0.0039, 0.3363, 0], ["Cu", "4g", 0.3266, 0.6734, 0], ["Ga", "2a", 0, 0, 0]]}}, "notes_on_the_results": {"notes": ["The relaxed crystal is itself among the listed phases, one from Alexandria.", "The magnetic order is undecided, since the lowest states are too close to rank with confidence. DFT often gives a metal weak moments that the real one lacks, so this one's may not be real."]}, "run_times": {"relaxation_and_ground_state": ["The learned potential PET-OMat, first guess at the structure, which DFT may not use (18 atoms): 10 s on 4 vCPUs (AMD EPYC).", "r²SCAN single point, 5 runs (18 atoms): from 22 s (160 k-points, light settings) to 47 s (192 k-points, spin-polarised, light settings) on 4 vCPUs (Intel Xeon), summing to 3.1 min.", "r²SCAN single point, 9 runs (spin-polarised): from 22 s (18 atoms, 160 k-points, light settings) to 3.9 min (36 atoms, 224 k-points) on 16 vCPUs, summing to 11 min.", "r²SCAN relaxation, 2 runs (spin-polarised, 5 steps): 45 s (18 atoms, 192 k-points) and 5.5 min (36 atoms, 224 k-points) on 16 vCPUs (Intel Xeon).", "r²SCAN single point, 8 runs (spin-polarised, light settings): from 76 s (18 atoms, 160 k-points) to 7.5 min (36 atoms, 96 k-points) on 16 vCPUs (Intel Xeon), summing to 41 min.", "r²SCAN single point with band energies (18 atoms, 448 k-points, bands at 138 k-points, spin-polarised): 77 s on 16 vCPUs (Intel Xeon).", "Together these used 16 vCPU-hours."]}}